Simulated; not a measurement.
{"formula": "LiNiPO4", "space_group": "Pnma", "property": "the optical frequencies, with the atoms that move in each", "method": {"name": "lattice dynamics at Γ, starting from the crystal as relaxed in LDA", "program": "our DFT code", "run_in": "LDA", "as_run": ["Our DFT code calculated the vibrations at Γ by perturbation theory in LDA, for the relaxed crystal, in its magnetic order."], "in_general": "The harmonic frequencies at the zone centre of the primitive cell are calculated in the ground state's own method and magnetic order, for a metal or an insulator. They leave out the longitudinal shift, anharmonicity and the rest of the zone, so they can't show that a crystal is stable. Against 15 or more crystals' measurements, r²SCAN's and HSE06's highest frequency was typically 2 or 3% off, more if soft. Our DFT code gives the force constants, or VASP the forces on displaced atoms, from which our own scripts take them. The scripts impose the crystal's symmetry and the acoustic sum rule, and find the modes."}, "notes": ["Our DFT code calculated the vibrations at Γ by perturbation theory in LDA, for the relaxed crystal, in its magnetic order."], "structure": {"cell": {"a": 9.792, "b": 5.726, "c": 4.602}, "sites": [["Li", "4a", 0, 0, 0], ["Ni", "4c", 0.2274, 0.25, 0.489], ["P", "4c", 0.406, 0.25, 0.9229], ["O", "4c", 0.0518, 0.25, 0.7025], ["O", "4c", 0.4035, 0.25, 0.2531], ["O", "8d", 0.1678, 0.5377, 0.2784]], "relaxed_in": "LDA", "starting_structure": "a measured one from the Crystallography Open Database"}, "values": {"lowest_optical_vibration_at_Γ_in_cm⁻¹": 116, "highest_vibration_at_Γ_without_the_longitudinal_shift_in_cm⁻¹": 1097}, "notes_on_the_results": {"notes": ["Optical vibrations at Γ in cm⁻¹, each with the element that has the largest share of its kinetic energy: 116 (52% Ni), 122 (57% Ni), 131 (45% O), 166 (53% O), 171 (65% Ni), 178 (57% Ni), 188 (43% O), 189 (95% O), 189 (43% O), 193 (73% Li), 200 (75% Ni), 201 (84% O), 206 (69% Ni), 213 (92% Ni), 224 (45% Ni), 232 (46% O), 235 (46% O), 249 (76% O), 249 (44% O), 254 (57% O), 259 (59% O), 265 (75% O), 268 (71% Li), 270 (37% Li), 274 (59% O), 288 (98% Li), 291 (90% Li), 295 (63% Li), 298 (44% O), 306 (53% Ni), 314 (53% Ni), 316 (66% O), 317 (86% O), 325 (94% O), 329 (89% O), 337 (73% O), 341 (78% O), 355 (87% O), 362 (90% O), 372 (74% Li), 386 (59% Li), 412 (96% O), 435 (85% O), 439 (91% O), 440 (57% O), 451 (64% Li), 456 (98% O), 460 (92% O), 461 (53% O), 487 (91% O), 496 (62% Li), 502 (92% O), 510 (61% O), 511 (71% Li), 513 (55% O), 539 (57% O), 542 (79% O), 546 (72% O), 553 (82% O), 555 (81% O), 559 (77% O), 606 (77% O), 606 (63% O), 616 (79% O), 619 (66% O), 903 (97% O), 907 (98% O), 908 (98% O), 910 (98% O), 924 (61% O), 929 (59% O), 931 (59% O), 937 (57% O), 994 (60% O), 999 (60% O), 1000 (62% O), 1057 (58% O), 1063 (59% O), 1074 (58% O), 1082 (56% O), 1097 (56% O). In a polar crystal these are the transverse frequencies.", "Each element's frequency in cm⁻¹, if one of its atoms moved in every primitive cell, all in step, with the other atoms held, as a root mean square over sites and directions: Li 372, Ni 244, P 713 and O 583. The root mean square of all the frequencies at Γ, with the three acoustic ones as zero, is 543 cm⁻¹."]}, "run_times": {"this_calculation": ["Our DFT code, LDA DFPT Γ-point phonons with their ground state (28 atoms, 80 k-points, spin-polarised): 9.7 min on 16 vCPUs (AMD EPYC)."]}}